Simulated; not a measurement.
{"formula": "Pb2BiF11", "space_group": "Ibam", "property": "relaxed structure and formation energy", "method": {"name": "r²SCAN", "program": "dft", "known_error": "On oxides and halides in our tests, it missed measured formation enthalpies by 0.07 eV per atom and volumes by 1% on average. Its competing phases and elements may have used any of our builds. Put on one zero, their energies agreed within 0.13 meV per atom in nine of ten, but about one magnetic run in fifty ended in another state."}, "notes": ["A learned potential took the relaxation's first steps, and DFT finished it. No distortion of lower symmetry was looked for, except any that an order of spins or orbitals brings, so the crystal may be unstable against one.", "The values with spin–orbit coupling rest on a further run, with no atom moved. All the others leave it out. In our tests on four compounds of Pb, formation energies lay 0.12 eV per atom below measured enthalpies on average without the coupling, and 0.03 below with it.", "The hull is built from a list of measured and predicted phases of these elements, in the same method. Most of those were relaxed by a learned potential and then loosely by DFT, which in a few left the potential's cell as it was.", "Without spin–orbit coupling, which lowers free atoms of Tl, Pb, Bi and Po, the cohesive energy is too high.", "A label such as F1 counts that element's sites, in the structure's order.", "The formation energy is relative to fcc Pb, rhombohedral Bi and F₂ molecules.", "Our list of phases has no other structure of this formula, so none was compared.", "The gap of a halide in r²SCAN is typically 25 to 35% too narrow, by our tests."], "values": {"formation_energy_eV_per_atom": -2.209, "energy_above_hull_meV_per_atom": 17, "cohesive_energy_eV_per_atom": 3.47, "band_gap_eV": 1.62, "gap_is_direct": false, "least_direct_gap_eV": 2.34, "density_g_per_cm3": 6.29, "volume_Å3_per_atom": 15.7, "magnetic_order": "none", "formation_energy_with_spin_orbit_eV_per_atom": -2.119, "band_gap_with_spin_orbit_eV": 1.56, "least_direct_gap_with_spin_orbit_eV": 2.29, "dimensions_of_bonding": 3, "is_polar": false, "nearest_neighbours_Å": {"Pb–F": 2.1, "Bi–F": 2.34}, "neighbours": {"Pb": "7 F (4 at 2.10, 1 at 2.14 and 2 at 2.15 Å)", "Bi": "8 F (4 at 2.34 and 4 at 2.35 Å) [BiF₈ square antiprism]", "F1": "2 Pb at 2.15 Å (180° apart)", "F2": "2 Pb at 2.14 and 2.15 Å (160° apart)", "F3": "1 Pb at 2.10 Å and 1 Bi at 2.34 Å (Pb–F–Bi 160°)", "F4": "1 Pb at 2.10 Å and 1 Bi at 2.35 Å (Pb–F–Bi 157°)"}, "lowest_mixture_of_other_formulas": [{"formula": "Pb3BiF15", "space_group": "C2/c", "share_of_atoms": 0.679, "formation_energy_eV_per_atom": -2.183, "structure_is_by_analogy": true}, {"formula": "PbBiF7", "space_group": "P2_1", "share_of_atoms": 0.321, "formation_energy_eV_per_atom": -2.318, "structure_is_by_analogy": true}], "energy_above_that_mixture_meV_per_atom": 17}, "structure": {"cell": {"a": 7.964, "b": 10.175, "c": 10.853}, "sites": [["Pb", "8j", 0.139, 0.319, 0], ["Bi", "4a", 0, 0, 0.25], ["F", "4d", 0.5, 0, 0], ["F", "8j", 0.1271, 0.7161, 0], ["F", "16k", 0.1015, 0.1828, 0.1428], ["F", "16k", 0.2304, 0.0712, 0.3669]], "relaxed_in": "r²SCAN", "before_relaxation": {"source": "a calculated one from the Alexandria database", "space_group": "Ibam", "cell": {"a": 8.074, "b": 10.29, "c": 10.987}, "sites": [["Pb", "8j", 0.1405, 0.3187, 0], ["Bi", "4a", 0, 0, 0.25], ["F", "4d", 0.5, 0, 0], ["F", "8j", 0.127, 0.7146, 0], ["F", "16k", 0.1009, 0.1817, 0.1432], ["F", "16k", 0.2299, 0.0707, 0.3655]]}}, "notes_on_the_results": {"notes": ["Through its 7 F, Pb shares corners with 3 Pb and 4 Bi. Through its 8 F, Bi shares corners with 8 Pb.", "The relaxed crystal is itself among the listed phases, one from Alexandria.", "No moments survive from a start with parallel spins.", "The band gap is indirect, from Γ to the zone-boundary point k = (0, 0, 1). The least direct gap lies at the zone-boundary point k = (0, 0, 1). Here k is in the reciprocal axes of the conventional cell."]}, "run_times": {"relaxation_and_ground_state": ["The learned potential PET-MAD, first guess at the structure, which DFT may not use (28 atoms): 11 s on 4 vCPUs (AMD EPYC).", "r²SCAN single point (28 atoms, 3×3×3 k-mesh, spin-polarised): 3 s on one H100 GPU.", "r²SCAN single point, 2 runs (28 atoms): 10 s (16 k-points) and 18 s (96 k-points) on 4 vCPUs.", "r²SCAN relaxation (28 atoms, 3×3×3 k-mesh, 5 steps): 46 s on 4 vCPUs (Intel Xeon Platinum 8259CL).", "r²SCAN single point with band energies, 2 runs (28 atoms, 3×3×3 k-mesh): 15 s (bands at 23 k-points) and 34 s (bands at 53 k-points) on 4 vCPUs.", "r²SCAN+SOC single point with band energies (28 atoms, 16 k-points, bands at 10 k-points): 15 s on 16 vCPUs (AMD EPYC).", "Together these used 13 vCPU-minutes and 3 s of an H100."]}}